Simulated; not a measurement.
{"formula": "WPt9Al2", "space_group": "P4/mmm", "property": "vacancy", "of": {"defect": "Al vacancy", "charge": 0}, "method": {"name": "r²SCAN supercell, relaxed in a fixed cell", "program": "dft", "known_error": "In 25 pure metals the vacancy's energy was 0.3 eV from the measured one on average and up to 1.1 eV off; no alloy or metallic compound was checked, and of magnetic compounds only two oxides, whose O vacancies were 0.3 and 0.9 eV too high."}, "notes": ["It is in a supercell of 96 atoms that repeats every 11.1 Å.", "In the compound the chemical potential of Al is at most its element's, and wherever it is lower, the vacancy costs less by as much.", "The values leave out spin–orbit coupling."], "caution": "Some of these results are doubtful; see the notes after them.", "structure": {"cell": {"a": 3.912, "c": 11.738}, "sites": [["W", "1a", 0, 0, 0], ["Pt", "1c", 0.5, 0.5, 0], ["Pt", "2e", 0, 0.5, 0.5], ["Pt", "2h", 0.5, 0.5, 0.3323], ["Pt", "4i", 0, 0.5, 0.1641], ["Al", "2g", 0, 0, 0.343]], "relaxed_in": "r²SCAN", "starting_structure": "a calculated one, made by putting other elements into a structure from the Materials Project or the Crystallography Open Database and relaxing it with the learned potential PET-OMat"}, "values": {"formation_energy_with_its_atom_put_in_its_element_eV": 2.83, "the_same_with_no_atom_moved_eV": 2.94, "element_as": "fcc Al (space group Fm-3m)", "change_of_net_moment_muB": 0.0}, "ground_state": {"method": "r²SCAN", "program": "dft", "energy_above_hull_meV_per_atom": 28, "magnetic_order": "none"}, "notes_on_the_results": {"notes": ["The energy with no atom moved is rough, since it adds the gain by relaxing as found on the relaxation's coarser k-points.", "Relaxing moves the nearest atoms: 12 Pt by 0.01 Å inwards on average.", "The final run's finer k-points raised the vacancy's energy by 0.08 eV, which is included. A learned potential (PET-OMat) gave DFT its first guess, and found no other low minimum by pushing the atoms around this vacancy."]}, "run_times": {"this_property": ["The learned potential PET-OMat, relaxations of a supercell with a vacancy (95 atoms, 1 defect position): 64 s on 16 vCPUs (AMD EPYC).", "r²SCAN relaxation in a fixed cell, 2 runs (3×3×3 k-mesh, 4 steps): 3.3 min (95 atoms) and 4.1 min (96 atoms) on 16 vCPUs (Intel Xeon).", "r²SCAN single point, 4 runs (95 atoms): from 50 s (3×3×3 k-mesh) to 4.5 min (96 k-points) on 16 vCPUs, summing to 11 min.", "r²SCAN single point, 2 runs (12 atoms): 18 s (216 k-points) and 37 s (768 k-points) on 4 vCPUs (Intel Xeon).", "Together these used 5.3 vCPU-hours.", "Its runs, timed or not, include those on the perfect crystal, but not any shared ones behind its element's energy."]}}